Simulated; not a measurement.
{"formula": "CdC12N2H10Br2", "space_group": "P-1", "property": "surface energy and band edges", "of": {"face": "(1 -1 1)", "termination": "2 H, with CdC12N2H6Br2 at 0.54 Å beneath it as cut"}, "method": {"name": "r²SCAN+rVV10 on a slab, with HSE06 for the band edges that are marked so", "program": "dft", "known_error": "In our tests on ten faces, ionisation energies were on average 0.4 eV off in HSE06 and 0.8 in r²SCAN, and up to 1.1 and 1.7 too low (MgO), and seven faces' affinities 0.3 and 0.4 eV off on average, and up to 0.9 and 1.2; the surface energy is untested."}, "notes": ["Layers, chains or molecules can stay where the learned potential left them, with forces under the limit, so the outer atoms' moves are unsure.", "The cut breaks 2.0 Cd–Br (2.76 Å) bonds per nm², for the two new faces together.", "The slab is bare and stoichiometric. A learned potential (PET-OMat) chose its cut and starting positions, from which r²SCAN+rVV10 relaxed it, with its middle held. A reconstruction may have been missed.", "The remaining notes are on the crystal's structure and ground state.", "The gap in r²SCAN+rVV10 is typically 20 to 30% too narrow, by our tests."], "values": {"surface_energy_J_per_m2": 0.18, "ionisation_energy_eV": 6.44, "electron_affinity_eV": 3.95, "ionisation_energy_hse06_eV": 6.81, "electron_affinity_hse06_eV": 3.63, "gap_at_face_eV": 2.48, "tensile_surface_stress_averaged_over_directions_N_per_m": 0.2, "outer_atoms_move_out_from_slab_middle_A": {"H": 0.0}}, "structure": {"cell": {"a": 3.866, "b": 8.739, "c": 9.343, "alpha": 77.65, "beta": 86.9, "gamma": 82.24}, "sites": [["N", "2i", 0.0608, 0.8333, 0.8277], ["H", "2i", 0.1381, 0.3499, 0.0294], ["H", "2i", 0.1403, 0.5176, 0.2108], ["H", "2i", 0.176, 0.6258, 0.3904], ["H", "2i", 0.2823, 0.8492, 0.4724], ["H", "2i", 0.2613, 1.003, 0.6696], ["Cd", "1a", 0, 0, 0], ["C", "2i", 0.0447, 0.3107, 0.141], ["C", "2i", 0.0653, 0.5687, 0.4943], ["C", "2i", 0.0467, 0.4035, 0.2435], ["C", "2i", 0.068, 0.6528, 0.6122], ["C", "2i", 0.1862, 0.8012, 0.5819], ["C", "2i", 0.1757, 0.8869, 0.6908], ["Br", "2i", 0.5285, 0.8109, 0.1658]], "relaxed_in": "r²SCAN+rVV10", "starting_structure": "a measured one from the Crystallography Open Database", "slab": {"atoms": 162, "thickness_A": 18.4, "surface_cell": {"a": 10.02, "b": 9.92, "gamma": 90.1}}}, "ground_state": {"method": "r²SCAN+rVV10", "program": "dft", "energy_above_hull_meV_per_atom": 191, "magnetic_order": "none"}, "run_times": {"this_property": ["The learned potential PET-OMat, first guess at the structure, which DFT may not use (27 atoms): 18 s on 4 vCPUs (Intel Xeon).", "The learned potential PET-OMat, screening and relaxations of candidate slabs, 4 runs: from 2.9 min (at most 128 atoms, 1 face) to 16 min (at most 200 atoms, 1 face) on 16 vCPUs, summing to 37 min.", "r²SCAN+rVV10 relaxation in a fixed cell, 6 runs (cell with vacuum): from 24 s (81 atoms, 4 k-points, 6 steps) to 70 s (135 atoms, 4 k-points, 10 steps) on 16 vCPUs, summing to 3.8 min.", "r²SCAN+rVV10 single point, 11 runs: from 6 s (27 atoms, 48 k-points) to 67 s (162 atoms, 6 k-points, cell with vacuum) on 16 vCPUs, summing to 4.9 min.", "r²SCAN+rVV10 single point with band energies, 5 runs: from 5 s (27 atoms, 36 k-points, bands at 1 k-point) to 2.0 min (135 atoms, 9 k-points, bands at 17 k-points, cell with vacuum) on 16 vCPUs, summing to 4.6 min.", "HSE06 single point with band energies (27 atoms, 36 k-points, bands at 1 k-point): 26 s on 16 vCPUs (AMD EPYC).", "HSE06 single point, 3 runs (4 k-points, cell with vacuum): from 57 s (54 atoms) to 2.5 min (108 atoms) on 16 vCPUs (Intel Xeon), summing to 5.1 min.", "r²SCAN+rVV10 single point (27 atoms, 60 k-points): 10 s on 16 vCPUs (AMD EPYC).", "Together these used 15 vCPU-hours.", "These runs were for 3 cuts of its faces together."]}}